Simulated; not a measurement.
{"material": "Ag on InAlP₂(001)", "family": "semiconductors under one contact", "design": {"semiconductor": "InAlP2", "face": "(001)", "contact": "Ag"}, "name": "Ag on InAlP₂(001)", "semiconductor": "InAlP2", "semiconductor_face": "(001)", "contact": "Ag", "contact_structure": "fcc", "contact_space_group": "Fm-3m", "spin": "none, so any magnetic order is left out", "terminating_element": null, "segregated_element": null, "method": "Periodic cells of alternating semiconductor and contact, each with two interfaces and its own orientation of the contact, which takes the strain. The learned potential PET-MAD chose each cell's endings and arrangement. Our DFT code then relaxed all but the semiconductor's middle in r²SCAN (PAW, 480 eV). A barrier joins r²SCAN's Fermi level to the bulk's HSE06 band edges through the electrostatic potential in that middle, with spin–orbit coupling in the valence edge. It and the interface energy are means of the cell's two interfaces. The interface energy is against the bulk semiconductor and the strained contact, whose strain energy is the learned potential's, at the chemical potentials given, which are in the middle of any range that is left free, and against the pure element for any added atoms. That with no reservoir has each cell at the potentials that favour it least, of those that the two crystals allow with the difference between the two mixed elements held as given. A relaxation has settled once its forces are under 0.12 eV/Å and the next step promises under 0.03 eV, or once they are under 0.35 eV/Å and two steps have gained under 0.03 eV.", "check_against_measurements": {"summary": "The calculated electron barriers were compared with 84 published values, for cleanly laid metals and a few silicides on 16 semiconductors, and their difference between two semiconductors under one contact was 0.42 eV off (root mean square), or 0.38 eV without two partly finished cases. Diamond, SiC, GaN and ZnO were then set aside, as their barriers had been 0.6 to 1.2 eV off in separate checks of changing the contact, and on the other eleven it was 0.30 eV off, against 0.58 eV for predicting none, with barriers that were 0.16 eV too low on average, and nearly 0.4 eV on ZnS, ZnTe and CdTe. The difference between two contacts on one III–V crystal was worse than predicting none, and so was that between two nitrides or other such compounds on Si or Ge. On Ge, counting a later comparison, six of the seven contacts that were calculated under 0.35 eV measure 0.49 to 0.60. The ordered alloys, InAs, GaSb, AlSb, AlP, BP, BAs, BeTe, CdSe, the polar faces of CdS, compound contacts on any of these but Si and Ge, hole barriers, interface energies and the effect of changing the face are unchecked.", "properties": {"electron barrier": {"bar": "missed, with an error in a change of 0.42 eV, against a bar of 0.40 and 1.50 for predicting no change, once two partly finished cases are counted", "least_change_taken_as_resolved": "0.45 eV"}}, "failed": {"a barrier's change between two contacts on one III–V crystal": "an error in a change of 0.22 eV, against a bar of 0.40 and 0.17 for predicting no change", "a barrier's change between two nitrides or other such compounds on Si or Ge": "an error in a change of 0.36 eV, against a bar of 0.40 and 0.26 for predicting no change"}}, "notes": ["every interface is clean and at 0 K; the search lets the outer 3 to 4 Å of each crystal mix, which for a reactive metal can take up most or all of the contact, as that may be only 11 Å thick", "the search is short and can miss the lowest arrangement, and the barriers have no image lowering or band bending", "the k-mesh is shifted to leave out the zone's centre, so states at a band's very edge aren't sampled; a negative barrier means that the Fermi level lies in the band, and its size is rough", "VASP supplied the band edges' small steps from the k-mesh to the true extrema, and the spin–orbit shift", "the two mixed elements' chemical potentials differ as the energies of formation of InP and AlP do, or as nearly as the contact allows", "InAlP₂ is an ordered crystal, which stands for the alloy with equal parts"], "caution": "Some of these results are doubtful; see the notes after them.", "electron_barrier_eV": 1.19, "hole_barrier_eV": 1.05, "hse06_band_gap_eV": 2.23, "interface_energy_J_per_m2": 0.81, "interface_energy_with_no_reservoir_J_per_m2": 0.97, "values_are": "means over the cells", "cells_without_a_result": 0, "barrier_standard_error_eV": 0.07, "barrier_standard_error_is": "from the 0.14 eV by which such a contact's cells usually scatter", "chemical_potentials_against_the_elements_eV": {"In": -0.36, "Al": -1.1, "P": -0.36, "Ag": 0.0}, "cells": [{"contact_face": "(100)", "contact_strains_percent": [-2.3, -2.3], "area_angstrom2": 64.4, "formula": "Ag57Al16In20P32", "electron_barrier_eV": 1.13, "hole_barrier_eV": 1.1, "interface_energy_J_per_m2": 0.65, "rough_electron_barriers_at_the_semiconductors_upper_and_lower_faces_from_the_field_in_its_middle_eV": [1.21, 1.05], "k_mesh": [4, 4, 1], "largest_force_eV_per_angstrom": 0.022, "relaxation_settled": true, "thickest_mixed_layer_angstrom": 0.0, "contact_atoms": 57, "contact_atoms_over_3.6_angstrom_from_the_semiconductors": 40, "structure_from_the_learned_potential": {"lattice_angstrom": [[8.024, 0.0, 0.0], [0.0, 8.024, 0.0], [2.014, 1.983, 40.011]], "species": ["Ag", "Ag", "Ag", "Ag", "Ag", "Ag", "Ag", "Ag", "Ag", "Ag", "Ag", "Ag", "Ag", "Ag", "Ag", "Ag", "Ag", "In", "In", "In", "In", "P", "P", "P", "P", "Al", "Al", "Al", "Al", "P", "P", "P", "P", "In", "In", "In", "In", "P", "P", "P", "P", "Al", "Al", "Al", "Al", "P", "P", "P", "P", "In", "In", "In", "In", "P", "P", "P", "P", "Al", "Al", "Al", "Al", "P", "P", "P", "P", "In", "In", "In", "In", "P", "P", "P", "P", "Al", "Al", "Al", "Al", "P", "P", "P", "P", "In", "In", "In", "In", "Ag", "Ag", "Ag", "Ag", "Ag", "Ag", "Ag", "Ag", "Ag", "Ag", "Ag", "Ag", "Ag", "Ag", "Ag", "Ag", "Ag", "Ag", "Ag", "Ag", "Ag", "Ag", "Ag", "Ag", "Ag", "Ag", "Ag", "Ag", "Ag", "Ag", "Ag", "Ag", "Ag", "Ag", "Ag", "Ag", "Ag", "Ag", "Ag", "Ag"], "cartesian_positions_angstrom": [[4.008, 0.006, -14.273], [6.023, 6.034, -14.255], [2.003, 2.014, -14.255], [8.018, 4.017, -14.257], [2.002, 6.023, -14.254], [6.022, 2.003, -14.253], [4.018, 4.019, -14.237], [0.006, 0.007, -14.222], [4.016, 6.06, -12.18], [4.009, 1.976, -12.179], [8.022, 6.008, -12.15], [0.003, 2.028, -12.149], [2.026, 4.02, -12.091], [6.002, 4.016, -12.089], [1.939, 8.028, -12.002], [6.086, 0.009, -11.998], [4.008, 0.005, -10.089], [6.039, 5.781, -9.932], [1.983, 5.782, -9.934], [1.985, 2.26, -9.934], [6.039, 2.252, -9.933], [8.024, 6.009, -8.316], [8.025, 2.021, -8.318], [4.012, 5.997, -8.281], [4.013, 2.037, -8.283], [0.004, 8.028, -7.036], [8.026, 4.016, -7.005], [4.016, 8.029, -6.983], [4.014, 4.017, -6.955], [6.034, 0.0, -5.708], [6.03, 4.012, -5.691], [1.998, 0.0, -5.708], [2.0, 4.012, -5.691], [6.018, 6.018, -4.14], [6.018, 2.006, -4.14], [2.006, 6.018, -4.14], [2.006, 2.006, -4.14], [0.0, 6.018, -2.588], [0.0, 2.006, -2.588], [4.012, 6.018, -2.588], [4.012, 2.006, -2.588], [0.0, 0.0, -1.294], [8.024, 4.012, -1.294], [4.012, 8.024, -1.294], [4.012, 4.012, -1.294], [6.018, 0.0, 0.0], [6.018, 4.012, 0.0], [2.006, 0.0, 0.0], [2.006, 4.012, 0.0], [6.018, 6.018, 1.552], [6.018, 2.006, 1.552], [2.006, 6.018, 1.552], [2.006, 2.006, 1.552], [0.0, 6.018, 3.104], [0.0, 2.006, 3.104], [4.012, 6.018, 3.104], [4.012, 2.006, 3.104], [0.0, 0.0, 4.398], [8.024, 4.012, 4.398], [4.012, 8.024, 4.398], [4.012, 4.012, 4.398], [6.018, -0.007, 5.691], [6.018, 4.006, 5.692], [2.006, -0.007, 5.692], [2.006, 4.006, 5.693], [6.014, 6.012, 7.248], [2.002, 1.999, 7.248], [6.014, 1.999, 7.247], [2.002, 6.012, 7.248], [4.009, 1.996, 8.803], [8.02, 1.995, 8.803], [8.02, 6.006, 8.804], [4.009, 6.006, 8.804], [4.008, 4.0, 10.102], [4.009, 8.012, 10.1], [8.021, 8.013, 10.1], [8.021, 4.0, 10.102], [6.014, 3.992, 11.398], [6.015, 8.004, 11.397], [2.003, 8.004, 11.398], [2.003, 3.993, 11.399], [2.011, 1.985, 13.008], [6.021, 5.997, 13.008], [2.007, 5.997, 13.008], [6.018, 1.985, 13.008], [0.003, 1.986, 15.049], [4.014, 5.998, 15.05], [8.025, 6.001, 15.05], [4.013, 1.989, 15.05], [6.023, 3.993, 15.161], [6.019, 8.007, 15.161], [2.007, 3.995, 15.161], [2.011, 8.005, 15.161], [6.021, 6.001, 17.252], [4.016, 3.993, 17.249], [2.009, 1.989, 17.252], [8.028, 3.995, 17.25], [0.004, 8.005, 17.249], [4.016, 8.007, 17.25], [6.023, 1.989, 17.253], [2.011, 6.0, 17.253], [0.005, 6.001, 19.379], [6.023, 3.995, 19.381], [0.005, 1.989, 19.379], [6.023, 8.007, 19.381], [4.017, 6.001, 19.379], [2.011, 3.995, 19.381], [4.017, 1.989, 19.379], [2.011, 8.007, 19.381], [6.024, 6.001, 21.506], [4.018, 3.995, 21.505], [6.024, 1.989, 21.508], [4.018, 8.007, 21.505], [2.012, 6.001, 21.507], [0.006, 3.995, 21.505], [2.012, 1.989, 21.504], [0.006, 8.007, 21.505], [4.02, 6.001, 23.631], [2.013, 3.992, 23.631], [4.015, 1.989, 23.632], [2.014, 8.01, 23.631], [0.007, 6.001, 23.63], [6.026, 3.998, 23.631], [0.012, 1.989, 23.632], [6.025, 8.004, 23.631]]}, "structure_relaxed_in_r2scan": {"lattice_angstrom": [[8.024, 0.0, 0.0], [0.0, 8.024, 0.0], [2.012, 1.984, 39.978]], "species": ["Ag", "Ag", "Ag", "Ag", "Ag", "Ag", "Ag", "Ag", "Ag", "Ag", "Ag", "Ag", "Ag", "Ag", "Ag", "Ag", "Ag", "In", "In", "In", "In", "P", "P", "P", "P", "Al", "Al", "Al", "Al", "P", "P", "P", "P", "In", "In", "In", "In", "P", "P", "P", "P", "Al", "Al", "Al", "Al", "P", "P", "P", "P", "In", "In", "In", "In", "P", "P", "P", "P", "Al", "Al", "Al", "Al", "P", "P", "P", "P", "In", "In", "In", "In", "P", "P", "P", "P", "Al", "Al", "Al", "Al", "P", "P", "P", "P", "In", "In", "In", "In", "Ag", "Ag", "Ag", "Ag", "Ag", "Ag", "Ag", "Ag", "Ag", "Ag", "Ag", "Ag", "Ag", "Ag", "Ag", "Ag", "Ag", "Ag", "Ag", "Ag", "Ag", "Ag", "Ag", "Ag", "Ag", "Ag", "Ag", "Ag", "Ag", "Ag", "Ag", "Ag", "Ag", "Ag", "Ag", "Ag", "Ag", "Ag", "Ag", "Ag"], "cartesian_positions_angstrom": [[4.01, 0.005, -14.257], [6.017, 6.028, -14.233], [2.008, 2.009, -14.233], [8.023, 4.017, -14.253], [2.008, 6.024, -14.232], [6.017, 2.006, -14.232], [4.014, 4.017, -14.233], [0.002, 0.005, -14.214], [4.013, 6.056, -12.165], [4.011, 1.977, -12.165], [8.023, 5.996, -12.144], [0.001, 2.037, -12.144], [2.022, 4.017, -12.088], [6.003, 4.016, -12.087], [1.923, 8.027, -11.983], [6.101, 0.005, -11.981], [4.01, 0.004, -10.09], [6.043, 5.804, -9.941], [1.981, 5.804, -9.941], [1.982, 2.23, -9.941], [6.043, 2.227, -9.941], [8.024, 6.011, -8.328], [8.025, 2.016, -8.328], [4.012, 5.989, -8.298], [4.013, 2.038, -8.298], [0.001, 8.025, -7.04], [8.024, 4.013, -7.014], [4.013, 8.025, -6.982], [4.013, 4.014, -6.955], [6.03, 0.0, -5.706], [6.029, 4.012, -5.69], [1.996, 0.0, -5.706], [1.996, 4.012, -5.69], [6.018, 6.018, -4.14], [6.018, 2.006, -4.14], [2.006, 6.018, -4.14], [2.006, 2.006, -4.14], [0.0, 6.018, -2.588], [0.0, 2.006, -2.588], [4.012, 6.018, -2.588], [4.012, 2.006, -2.588], [0.0, 0.0, -1.294], [8.024, 4.012, -1.294], [4.012, 8.024, -1.294], [4.012, 4.012, -1.294], [6.018, 0.0, 0.0], [6.018, 4.012, 0.0], [2.006, 0.0, 0.0], [2.006, 4.012, 0.0], [6.018, 6.018, 1.552], [6.018, 2.006, 1.552], [2.006, 6.018, 1.552], [2.006, 2.006, 1.552], [0.0, 6.018, 3.104], [0.0, 2.006, 3.104], [4.012, 6.018, 3.104], [4.012, 2.006, 3.104], [0.0, 0.0, 4.398], [8.024, 4.012, 4.398], [4.012, 8.024, 4.398], [4.012, 4.012, 4.398], [6.018, -0.005, 5.701], [6.018, 4.008, 5.702], [2.006, -0.004, 5.702], [2.006, 4.008, 5.703], [6.017, 6.013, 7.259], [2.005, 2.001, 7.26], [6.017, 2.001, 7.257], [2.005, 6.013, 7.26], [4.013, 1.997, 8.812], [8.022, 1.997, 8.812], [8.023, 6.008, 8.814], [4.012, 6.008, 8.814], [4.01, 4.001, 10.122], [4.01, 8.015, 10.121], [8.024, 8.015, 10.121], [8.024, 4.001, 10.122], [6.018, 3.998, 11.426], [6.018, 8.011, 11.426], [2.006, 8.011, 11.424], [2.006, 3.999, 11.424], [2.007, 1.992, 13.02], [6.019, 6.004, 13.02], [2.007, 6.004, 13.02], [6.019, 1.992, 13.021], [0.002, 1.988, 15.05], [4.013, 6.0, 15.048], [8.028, 6.002, 15.049], [4.015, 1.99, 15.05], [6.022, 3.996, 15.166], [6.02, 8.006, 15.166], [2.008, 3.996, 15.163], [2.01, 8.006, 15.163], [6.022, 6.001, 17.238], [4.014, 4.0, 17.25], [2.01, 1.989, 17.243], [8.029, 4.0, 17.25], [0.006, 8.001, 17.25], [4.014, 8.002, 17.25], [6.022, 1.989, 17.243], [2.01, 6.001, 17.239], [0.003, 6.001, 19.391], [6.023, 3.994, 19.371], [0.004, 1.989, 19.387], [6.023, 8.007, 19.371], [4.018, 6.0, 19.391], [2.011, 3.994, 19.374], [4.018, 1.989, 19.387], [2.011, 8.008, 19.374], [6.023, 6.001, 21.494], [4.018, 3.994, 21.5], [6.023, 1.989, 21.49], [4.018, 8.007, 21.5], [2.011, 6.001, 21.488], [0.005, 3.994, 21.5], [2.011, 1.989, 21.483], [0.005, 8.007, 21.5], [4.016, 6.001, 23.612], [2.012, 3.99, 23.609], [4.011, 1.989, 23.613], [2.012, 8.011, 23.608], [0.008, 6.001, 23.612], [6.024, 3.995, 23.611], [0.012, 1.989, 23.613], [6.024, 8.006, 23.611]]}}, {"contact_face": "(100)", "contact_strains_percent": [-2.3, -2.3], "area_angstrom2": 80.5, "formula": "Ag73Al20In25P40", "electron_barrier_eV": 1.14, "hole_barrier_eV": 1.09, "interface_energy_J_per_m2": 0.81, "rough_electron_barriers_at_the_semiconductors_upper_and_lower_faces_from_the_field_in_its_middle_eV": [1.08, 1.19], "k_mesh": [4, 4, 1], "largest_force_eV_per_angstrom": 0.035, "relaxation_settled": true, "thickest_mixed_layer_angstrom": 0.0, "contact_atoms": 73, "contact_atoms_over_3.6_angstrom_from_the_semiconductors": 50, "structure_from_the_learned_potential": {"lattice_angstrom": [[4.012, 8.024, 0.0], [-8.024, 4.012, 0.0], [-1.791, 5.346, 40.325]], "species": ["Ag", "Ag", "Ag", "Ag", "Ag", "Ag", "Ag", "Ag", "Ag", "Ag", "Ag", "Ag", "Ag", "Ag", "Ag", "Ag", "Ag", "Ag", "Ag", "Ag", "Ag", "In", "In", "In", "In", "In", "P", "P", "P", "P", "P", "Al", "Al", "Al", "Al", "Al", "P", "P", "P", "P", "P", "In", "In", "In", "In", "In", "P", "P", "P", "P", "P", "Al", "Al", "Al", "Al", "Al", "P", "P", "P", "P", "P", "In", "In", "In", "In", "In", "P", "P", "P", "P", "P", "Al", "Al", "Al", "Al", "Al", "P", "P", "P", "P", "P", "In", "In", "In", "In", "In", "P", "P", "P", "P", "P", "Al", "Al", "Al", "Al", "Al", "P", "P", "P", "P", "P", "In", "In", "In", "In", "In", "Ag", "Ag", "Ag", "Ag", "Ag", "Ag", "Ag", "Ag", "Ag", "Ag", "Ag", "Ag", "Ag", "Ag", "Ag", "Ag", "Ag", "Ag", "Ag", "Ag", "Ag", "Ag", "Ag", "Ag", "Ag", "Ag", "Ag", "Ag", "Ag", "Ag", "Ag", "Ag", "Ag", "Ag", "Ag", "Ag", "Ag", "Ag", "Ag", "Ag", "Ag", "Ag", "Ag", "Ag", "Ag", "Ag", "Ag", "Ag", "Ag", "Ag", "Ag", "Ag"], "cartesian_positions_angstrom": [[-0.009, 8.03, -14.395], [-2.858, 8.416, -14.343], [2.842, 7.644, -14.343], [2.395, 4.808, -14.328], [-6.422, 3.229, -14.327], [-3.606, 2.846, -14.307], [-0.422, 5.191, -14.309], [-0.779, 2.431, -14.259], [-6.025, 6.024, -14.27], [-3.249, 5.607, -14.258], [1.195, 6.475, -12.325], [-1.213, 9.582, -12.322], [1.608, 9.214, -12.257], [-1.626, 6.844, -12.258], [-4.019, 10.039, -12.179], [-2.014, 4.018, -12.117], [0.372, 0.823, -12.09], [-4.401, 7.218, -12.087], [0.854, 3.67, -12.038], [-4.882, 4.364, -12.039], [-0.01, 8.03, -10.219], [-6.015, 6.014, -9.92], [2.042, 5.467, -9.922], [-2.039, 10.602, -9.916], [-1.977, 2.422, -9.829], [-2.037, 5.61, -9.827], [-4.012, 10.036, -8.35], [0.034, 5.99, -8.308], [-4.042, 2.043, -8.307], [0.007, 2.017, -8.286], [-4.018, 6.018, -8.28], [-3.955, 8.042, -7.019], [3.961, 8.019, -7.019], [0.004, 8.028, -7.016], [0.032, 4.002, -6.962], [-4.037, 4.034, -6.959], [-6.06, 4.005, -5.7], [2.054, 4.019, -5.7], [1.988, 8.027, -5.697], [-2.002, 4.012, -5.693], [-1.981, 8.02, -5.698], [-2.006, 10.03, -4.14], [-6.018, 6.018, -4.14], [2.006, 6.018, -4.14], [-2.006, 2.006, -4.14], [-2.006, 6.018, -4.14], [0.0, 10.03, -2.588], [-4.012, 6.018, -2.588], [-4.012, 10.03, -2.588], [0.0, 2.006, -2.588], [0.0, 6.018, -2.588], [-4.012, 4.012, -1.294], [-4.012, 8.024, -1.294], [0.0, 0.0, -1.294], [0.0, 4.012, -1.294], [0.0, 8.024, -1.294], [-6.018, 4.012, 0.0], [2.006, 4.012, 0.0], [2.006, 8.024, 0.0], [-2.006, 4.012, 0.0], [-2.006, 8.024, 0.0], [-2.006, 10.03, 1.552], [-6.018, 6.018, 1.552], [2.006, 6.018, 1.552], [-2.006, 2.006, 1.552], [-2.006, 6.018, 1.552], [0.0, 10.03, 3.104], [-4.012, 6.018, 3.104], [-4.012, 10.03, 3.104], [0.0, 2.006, 3.104], [0.0, 6.018, 3.104], [-4.012, 4.012, 4.398], [-4.012, 8.024, 4.398], [0.0, 0.0, 4.398], [0.0, 4.012, 4.398], [0.0, 8.024, 4.398], [-6.018, 4.006, 5.698], [2.007, 4.009, 5.694], [2.006, 8.019, 5.695], [-2.006, 4.001, 5.694], [-2.006, 8.012, 5.694], [-6.019, 6.017, 7.244], [-2.009, 6.005, 7.245], [-2.012, 10.018, 7.243], [-2.01, 1.998, 7.252], [2.0, 6.015, 7.247], [-4.018, 10.034, 8.802], [-0.001, 2.02, 8.807], [-4.011, 5.99, 8.802], [-0.005, 9.986, 8.805], [-0.005, 6.002, 8.807], [-4.012, 8.012, 10.079], [-4.045, 3.968, 10.086], [-7.996, 4.028, 10.093], [0.004, 4.02, 10.122], [-0.008, 7.984, 10.12], [-2.047, 3.98, 11.402], [2.038, 8.007, 11.407], [-6.003, 7.986, 11.419], [-2.022, 8.022, 11.42], [-6.018, 3.987, 11.423], [-2.659, 6.005, 12.943], [2.661, 5.983, 12.953], [-5.827, 5.958, 13.057], [-2.047, 1.982, 13.053], [-2.176, 10.043, 13.075], [0.063, 7.46, 13.334], [-0.072, 4.477, 13.338], [-4.604, 3.717, 15.247], [-7.411, 4.173, 15.256], [-4.18, 6.526, 15.288], [-3.84, 9.393, 15.286], [1.01, 2.91, 15.408], [-1.006, 9.001, 15.416], [-1.375, 6.157, 15.429], [1.801, 8.564, 15.431], [1.381, 5.758, 15.433], [-1.786, 3.351, 15.445], [-2.625, 7.771, 17.464], [-5.392, 8.15, 17.462], [-5.795, 5.336, 17.474], [-3.014, 4.956, 17.485], [-2.217, 10.584, 17.482], [3.022, 6.955, 17.487], [-0.583, 1.715, 17.532], [-3.416, 2.171, 17.535], [0.198, 7.376, 17.54], [-0.189, 4.537, 17.54], [-7.411, 4.143, 19.634], [-3.81, 9.364, 19.622], [-4.205, 6.558, 19.622], [-4.612, 3.757, 19.636], [1.811, 8.561, 19.639], [1.415, 5.747, 19.623], [1.022, 2.937, 19.627], [-1.011, 8.972, 19.627], [-1.406, 6.162, 19.623], [-1.799, 3.35, 19.64], [3.013, 6.953, 21.754], [-5.409, 8.16, 21.756], [-5.81, 5.354, 21.767], [-2.203, 10.569, 21.761], [0.204, 7.358, 21.746], [-0.191, 4.552, 21.749], [-0.594, 1.739, 21.757], [-2.603, 7.764, 21.752], [-3.002, 4.958, 21.757], [-3.407, 2.144, 21.755], [1.411, 5.759, 23.884], [1.008, 2.951, 23.879], [-7.431, 4.136, 23.887], [-3.806, 9.364, 23.89], [-1.389, 6.168, 23.879], [-1.798, 3.348, 23.866], [1.803, 8.549, 23.879], [-4.192, 6.571, 23.888], [-4.607, 3.745, 23.879], [-0.997, 8.958, 23.884]]}, "structure_relaxed_in_r2scan": {"lattice_angstrom": [[4.012, 8.024, 0.0], [-8.024, 4.012, 0.0], [-1.807, 5.371, 40.436]], "species": ["Ag", "Ag", "Ag", "Ag", "Ag", "Ag", "Ag", "Ag", "Ag", "Ag", "Ag", "Ag", "Ag", "Ag", "Ag", "Ag", "Ag", "Ag", "Ag", "Ag", "Ag", "In", "In", "In", "In", "In", "P", "P", "P", "P", "P", "Al", "Al", "Al", "Al", "Al", "P", "P", "P", "P", "P", "In", "In", "In", "In", "In", "P", "P", "P", "P", "P", "Al", "Al", "Al", "Al", "Al", "P", "P", "P", "P", "P", "In", "In", "In", "In", "In", "P", "P", "P", "P", "P", "Al", "Al", "Al", "Al", "Al", "P", "P", "P", "P", "P", "In", "In", "In", "In", "In", "P", "P", "P", "P", "P", "Al", "Al", "Al", "Al", "Al", "P", "P", "P", "P", "P", "In", "In", "In", "In", "In", "Ag", "Ag", "Ag", "Ag", "Ag", "Ag", "Ag", "Ag", "Ag", "Ag", "Ag", "Ag", "Ag", "Ag", "Ag", "Ag", "Ag", "Ag", "Ag", "Ag", "Ag", "Ag", "Ag", "Ag", "Ag", "Ag", "Ag", "Ag", "Ag", "Ag", "Ag", "Ag", "Ag", "Ag", "Ag", "Ag", "Ag", "Ag", "Ag", "Ag", "Ag", "Ag", "Ag", "Ag", "Ag", "Ag", "Ag", "Ag", "Ag", "Ag", "Ag", "Ag"], "cartesian_positions_angstrom": [[-0.002, 8.027, -14.415], [-2.848, 8.407, -14.379], [2.844, 7.639, -14.372], [2.407, 4.806, -14.36], [-6.421, 3.217, -14.36], [-3.608, 2.839, -14.318], [-0.412, 5.179, -14.323], [-0.765, 2.418, -14.28], [-6.018, 6.012, -14.294], [-3.247, 5.596, -14.286], [1.211, 6.47, -12.314], [-1.222, 9.584, -12.313], [1.62, 9.212, -12.262], [-1.625, 6.838, -12.271], [-4.016, 10.032, -12.194], [-2.013, 4.015, -12.118], [0.388, 0.816, -12.113], [-4.407, 7.213, -12.124], [0.861, 3.659, -12.05], [-4.88, 4.374, -12.048], [-0.005, 8.026, -10.239], [-6.021, 6.016, -9.887], [2.039, 5.426, -9.896], [-2.059, 10.644, -9.903], [-1.989, 2.432, -9.813], [-2.032, 5.621, -9.816], [-4.016, 10.034, -8.339], [0.036, 6.002, -8.289], [-4.06, 2.025, -8.302], [0.001, 2.017, -8.268], [-4.022, 6.021, -8.266], [-3.958, 8.042, -7.007], [3.955, 8.015, -7.01], [-0.002, 8.027, -6.989], [0.022, 4.005, -6.949], [-4.04, 4.026, -6.956], [-6.063, 4.006, -5.698], [2.048, 4.018, -5.695], [1.986, 8.029, -5.686], [-2.01, 4.012, -5.688], [-1.987, 8.022, -5.686], [-2.006, 10.03, -4.14], [-6.018, 6.018, -4.14], [2.006, 6.018, -4.14], [-2.006, 2.006, -4.14], [-2.006, 6.018, -4.14], [0.0, 10.03, -2.588], [-4.012, 6.018, -2.588], [-4.012, 10.03, -2.588], [0.0, 2.006, -2.588], [0.0, 6.018, -2.588], [-4.012, 4.012, -1.294], [-4.012, 8.024, -1.294], [0.0, 0.0, -1.294], [0.0, 4.012, -1.294], [0.0, 8.024, -1.294], [-6.018, 4.012, 0.0], [2.006, 4.012, 0.0], [2.006, 8.024, 0.0], [-2.006, 4.012, 0.0], [-2.006, 8.024, 0.0], [-2.006, 10.03, 1.552], [-6.018, 6.018, 1.552], [2.006, 6.018, 1.552], [-2.006, 2.006, 1.552], [-2.006, 6.018, 1.552], [0.0, 10.03, 3.104], [-4.012, 6.018, 3.104], [-4.012, 10.03, 3.104], [0.0, 2.006, 3.104], [0.0, 6.018, 3.104], [-4.012, 4.012, 4.398], [-4.012, 8.024, 4.398], [0.0, 0.0, 4.398], [0.0, 4.012, 4.398], [0.0, 8.024, 4.398], [-6.018, 4.005, 5.694], [2.008, 4.009, 5.693], [2.006, 8.016, 5.692], [-2.006, 4.006, 5.69], [-2.008, 8.014, 5.693], [-6.014, 6.014, 7.239], [-2.007, 6.006, 7.242], [-2.009, 10.018, 7.24], [-2.006, 1.999, 7.237], [2.008, 6.013, 7.244], [-4.012, 10.031, 8.796], [0.001, 2.009, 8.785], [-4.01, 5.988, 8.794], [0.001, 9.994, 8.786], [-0.001, 6.0, 8.794], [-4.009, 8.007, 10.064], [-4.04, 3.966, 10.075], [-7.995, 4.026, 10.078], [0.001, 4.004, 10.087], [0.003, 7.993, 10.084], [-2.029, 3.982, 11.386], [2.031, 8.005, 11.388], [-6.016, 7.976, 11.388], [-1.999, 8.03, 11.386], [-6.016, 3.989, 11.406], [-2.68, 6.025, 12.901], [2.673, 5.963, 12.909], [-5.792, 5.962, 13.024], [-2.057, 1.98, 13.017], [-2.207, 10.035, 13.028], [0.09, 7.416, 13.341], [-0.09, 4.514, 13.337], [-4.614, 3.722, 15.276], [-7.406, 4.177, 15.283], [-4.178, 6.524, 15.28], [-3.836, 9.404, 15.264], [1.006, 2.904, 15.382], [-1.005, 9.011, 15.387], [-1.378, 6.154, 15.419], [1.81, 8.574, 15.418], [1.381, 5.767, 15.419], [-1.791, 3.347, 15.428], [-2.627, 7.777, 17.451], [-5.39, 8.155, 17.448], [-5.797, 5.343, 17.478], [-3.015, 4.953, 17.493], [-2.221, 10.582, 17.478], [3.021, 6.964, 17.486], [-0.584, 1.722, 17.545], [-3.42, 2.173, 17.546], [0.194, 7.388, 17.534], [-0.184, 4.529, 17.535], [-7.41, 4.141, 19.66], [-3.815, 9.364, 19.634], [-4.207, 6.569, 19.634], [-4.616, 3.765, 19.664], [1.815, 8.562, 19.659], [1.415, 5.752, 19.623], [1.022, 2.942, 19.646], [-1.018, 8.975, 19.64], [-1.412, 6.165, 19.62], [-1.805, 3.354, 19.665], [3.012, 6.96, 21.788], [-5.414, 8.165, 21.793], [-5.816, 5.363, 21.816], [-2.205, 10.573, 21.809], [0.2, 7.359, 21.769], [-0.196, 4.565, 21.771], [-0.59, 1.751, 21.794], [-2.605, 7.768, 21.781], [-3.014, 4.964, 21.792], [-3.413, 2.14, 21.791], [1.411, 5.77, 23.931], [1.002, 2.969, 23.941], [-7.436, 4.142, 23.954], [-3.81, 9.371, 23.96], [-1.394, 6.171, 23.927], [-1.805, 3.356, 23.905], [1.796, 8.56, 23.929], [-4.2, 6.586, 23.953], [-4.614, 3.752, 23.945], [-1.008, 8.962, 23.944]]}}, {"contact_face": "(100)", "contact_strains_percent": [3.0, 3.0], "area_angstrom2": 80.5, "formula": "Ag66Al20In25P40", "electron_barrier_eV": 1.21, "hole_barrier_eV": 1.02, "interface_energy_J_per_m2": 0.9, "k_mesh": [4, 4, 1], "largest_force_eV_per_angstrom": 0.032, "relaxation_settled": true, "thickest_mixed_layer_angstrom": 0.0, "contact_atoms": 66, "contact_atoms_over_3.6_angstrom_from_the_semiconductors": 45, "structure_from_the_learned_potential": {"lattice_angstrom": [[4.012, 8.024, 0.0], [-8.024, 4.012, 0.0], [0.749, 1.866, 39.466]], "species": ["Ag", "Ag", "Ag", "Ag", "Ag", "Ag", "Ag", "Ag", "Ag", "Ag", "Ag", "Ag", "Ag", "Ag", "Ag", "Ag", "Ag", "Ag", "Ag", "In", "In", "In", "In", "In", "P", "P", "P", "P", "P", "Al", "Al", "Al", "Al", "Al", "P", "P", "P", "P", "P", "In", "In", "In", "In", "In", "P", "P", "P", "P", "P", "Al", "Al", "Al", "Al", "Al", "P", "P", "P", "P", "P", "In", "In", "In", "In", "In", "P", "P", "P", "P", "P", "Al", "Al", "Al", "Al", "Al", "P", "P", "P", "P", "P", "In", "In", "In", "In", "In", "P", "P", "P", "P", "P", "Al", "Al", "Al", "Al", "Al", "P", "P", "P", "P", "P", "In", "In", "In", "In", "In", "Ag", "Ag", "Ag", "Ag", "Ag", "Ag", "Ag", "Ag", "Ag", "Ag", "Ag", "Ag", "Ag", "Ag", "Ag", "Ag", "Ag", "Ag", "Ag", "Ag", "Ag", "Ag", "Ag", "Ag", "Ag", "Ag", "Ag", "Ag", "Ag", "Ag", "Ag", "Ag", "Ag", "Ag", "Ag", "Ag", "Ag", "Ag", "Ag", "Ag", "Ag", "Ag", "Ag", "Ag", "Ag", "Ag", "Ag"], "cartesian_positions_angstrom": [[-5.37, 3.463, -14.226], [-2.822, 8.802, -14.201], [1.261, 3.454, -14.203], [-0.085, 0.748, -14.193], [-1.419, 4.817, -14.191], [-0.056, 7.513, -14.188], [-2.724, 2.137, -14.185], [2.61, 6.139, -14.161], [-4.082, 6.139, -14.151], [-0.74, 9.548, -12.307], [-6.083, 5.316, -12.267], [0.541, 5.5, -12.268], [-0.658, 2.792, -12.246], [-2.138, 6.916, -12.223], [-3.416, 10.786, -12.198], [2.046, 8.163, -12.065], [-4.883, 8.064, -12.062], [-3.338, 4.142, -12.056], [-0.115, 7.669, -10.363], [2.134, 5.766, -9.963], [-2.115, 2.169, -9.964], [-2.013, 10.003, -9.907], [-2.06, 5.454, -9.858], [-5.973, 6.524, -9.847], [-0.023, 2.038, -8.379], [0.024, 5.972, -8.317], [-4.01, 6.022, -8.267], [-0.028, 10.047, -8.268], [-3.984, 10.035, -8.286], [0.002, 0.044, -7.044], [0.008, 8.007, -7.007], [-0.004, 3.973, -6.989], [-3.969, 8.022, -6.978], [-4.052, 4.037, -6.964], [-6.052, 4.014, -5.688], [2.018, 4.01, -5.702], [2.02, 8.024, -5.717], [-2.015, 4.014, -5.695], [-1.979, 8.023, -5.683], [-2.006, 10.03, -4.14], [-6.018, 6.018, -4.14], [2.006, 6.018, -4.14], [-2.006, 2.006, -4.14], [-2.006, 6.018, -4.14], [0.0, 10.03, -2.588], [-4.012, 6.018, -2.588], [-4.012, 10.03, -2.588], [0.0, 2.006, -2.588], [0.0, 6.018, -2.588], [-4.012, 4.012, -1.294], [-4.012, 8.024, -1.294], [0.0, 0.0, -1.294], [0.0, 4.012, -1.294], [0.0, 8.024, -1.294], [-6.018, 4.012, 0.0], [2.006, 4.012, 0.0], [2.006, 8.024, 0.0], [-2.006, 4.012, 0.0], [-2.006, 8.024, 0.0], [-2.006, 10.03, 1.552], [-6.018, 6.018, 1.552], [2.006, 6.018, 1.552], [-2.006, 2.006, 1.552], [-2.006, 6.018, 1.552], [0.0, 10.03, 3.104], [-4.012, 6.018, 3.104], [-4.012, 10.03, 3.104], [0.0, 2.006, 3.104], [0.0, 6.018, 3.104], [-4.012, 4.012, 4.398], [-4.012, 8.024, 4.398], [0.0, 0.0, 4.398], [0.0, 4.012, 4.398], [0.0, 8.024, 4.398], [-6.016, 3.998, 5.692], [2.005, 4.013, 5.692], [2.005, 8.008, 5.694], [-2.005, 4.006, 5.691], [-2.005, 8.028, 5.694], [-2.02, 1.995, 7.237], [-6.02, 6.012, 7.232], [-1.999, 6.017, 7.237], [2.009, 6.009, 7.263], [-2.017, 10.027, 7.263], [-0.005, 1.964, 8.779], [-4.011, 6.038, 8.78], [-4.013, 2.008, 8.812], [-0.004, 5.995, 8.813], [-4.015, 10.018, 8.837], [-3.997, 4.052, 10.079], [-0.018, 3.95, 10.077], [-0.001, 8.014, 10.095], [-3.99, 8.007, 10.13], [3.988, 8.018, 10.128], [-2.006, 3.99, 11.372], [-6.007, 4.033, 11.389], [-6.033, 7.964, 11.39], [1.969, 7.978, 11.446], [-1.969, 8.03, 11.449], [-1.45, 5.914, 12.976], [-2.574, 2.066, 12.977], [-6.04, 5.998, 13.059], [1.722, 5.848, 13.092], [-1.732, 10.162, 13.092], [-3.608, 7.884, 13.496], [3.587, 8.126, 13.511], [-3.979, 3.209, 15.241], [-0.03, 4.795, 15.242], [-4.009, 10.008, 15.284], [-1.208, 2.075, 15.392], [-2.798, 5.932, 15.396], [-1.374, 8.602, 15.422], [1.377, 7.42, 15.421], [-5.441, 7.339, 15.458], [-6.595, 4.662, 15.459], [-2.002, 4.0, 17.323], [1.995, 5.352, 17.362], [-1.991, 10.666, 17.364], [0.684, 9.349, 17.362], [3.384, 8.008, 17.364], [-0.677, 6.674, 17.364], [-3.38, 8.009, 17.368], [-4.662, 5.273, 17.397], [0.656, 2.72, 17.4], [-5.346, 7.335, 19.347], [-2.669, 6.0, 19.34], [-0.009, 4.688, 19.359], [-6.681, 4.667, 19.348], [-3.994, 3.307, 19.357], [-1.333, 1.994, 19.338], [-4.01, 10.014, 19.342], [-1.34, 8.675, 19.341], [1.348, 7.346, 19.34], [-4.671, 5.328, 21.322], [-2.001, 3.995, 21.327], [0.674, 2.66, 21.318], [-2.004, 10.676, 21.324], [0.675, 9.341, 21.324], [3.348, 8.009, 21.321], [-3.341, 8.008, 21.319], [-0.66, 6.683, 21.325], [2.007, 5.337, 21.323], [-4.011, 3.32, 23.303], [-1.329, 1.987, 23.3], [-6.674, 4.659, 23.294], [-1.333, 8.68, 23.306], [1.347, 7.351, 23.31], [-4.028, 10.004, 23.294], [-2.652, 6.014, 23.29], [0.007, 4.66, 23.294], [-5.342, 7.334, 23.304]]}, "structure_relaxed_in_r2scan": {"lattice_angstrom": [[4.012, 8.024, 0.0], [-8.024, 4.012, 0.0], [0.726, 1.872, 39.472]], "species": ["Ag", "Ag", "Ag", "Ag", "Ag", "Ag", "Ag", "Ag", "Ag", "Ag", "Ag", "Ag", "Ag", "Ag", "Ag", "Ag", "Ag", "Ag", "Ag", "In", "In", "In", "In", "In", "P", "P", "P", "P", "P", "Al", "Al", "Al", "Al", "Al", "P", "P", "P", "P", "P", "In", "In", "In", "In", "In", "P", "P", "P", "P", "P", "Al", "Al", "Al", "Al", "Al", "P", "P", "P", "P", "P", "In", "In", "In", "In", "In", "P", "P", "P", "P", "P", "Al", "Al", "Al", "Al", "Al", "P", "P", "P", "P", "P", "In", "In", "In", "In", "In", "P", "P", "P", "P", "P", "Al", "Al", "Al", "Al", "Al", "P", "P", "P", "P", "P", "In", "In", "In", "In", "In", "Ag", "Ag", "Ag", "Ag", "Ag", "Ag", "Ag", "Ag", "Ag", "Ag", "Ag", "Ag", "Ag", "Ag", "Ag", "Ag", "Ag", "Ag", "Ag", "Ag", "Ag", "Ag", "Ag", "Ag", "Ag", "Ag", "Ag", "Ag", "Ag", "Ag", "Ag", "Ag", "Ag", "Ag", "Ag", "Ag", "Ag", "Ag", "Ag", "Ag", "Ag", "Ag", "Ag", "Ag", "Ag", "Ag", "Ag"], "cartesian_positions_angstrom": [[-5.348, 3.463, -14.237], [-2.825, 8.795, -14.205], [1.269, 3.449, -14.222], [-0.07, 0.742, -14.21], [-1.398, 4.816, -14.213], [-0.047, 7.514, -14.2], [-2.714, 2.12, -14.191], [2.624, 6.143, -14.163], [-4.072, 6.128, -14.16], [-0.745, 9.556, -12.308], [-6.063, 5.316, -12.291], [0.56, 5.503, -12.295], [-0.648, 2.768, -12.273], [-2.136, 6.904, -12.248], [-3.4, 10.791, -12.207], [2.053, 8.16, -12.084], [-4.906, 8.06, -12.081], [-3.273, 4.122, -12.09], [-0.111, 7.64, -10.411], [2.124, 5.747, -9.943], [-2.1, 2.163, -9.949], [-2.01, 10.014, -9.894], [-2.083, 5.48, -9.84], [-5.996, 6.499, -9.85], [-0.032, 2.034, -8.357], [0.02, 5.975, -8.309], [-4.026, 6.021, -8.258], [-0.019, 10.044, -8.258], [-3.992, 10.037, -8.279], [-0.002, 0.04, -7.03], [0.002, 8.001, -6.994], [-0.009, 3.974, -6.984], [-3.981, 8.022, -6.973], [-4.054, 4.034, -6.955], [-6.053, 4.014, -5.684], [2.011, 4.01, -5.698], [2.012, 8.024, -5.709], [-2.018, 4.015, -5.691], [-1.987, 8.024, -5.683], [-2.006, 10.03, -4.14], [-6.018, 6.018, -4.14], [2.006, 6.018, -4.14], [-2.006, 2.006, -4.14], [-2.006, 6.018, -4.14], [0.0, 10.03, -2.588], [-4.012, 6.018, -2.588], [-4.012, 10.03, -2.588], [0.0, 2.006, -2.588], [0.0, 6.018, -2.588], [-4.012, 4.012, -1.294], [-4.012, 8.024, -1.294], [0.0, 0.0, -1.294], [0.0, 4.012, -1.294], [0.0, 8.024, -1.294], [-6.018, 4.012, 0.0], [2.006, 4.012, 0.0], [2.006, 8.024, 0.0], [-2.006, 4.012, 0.0], [-2.006, 8.024, 0.0], [-2.006, 10.03, 1.552], [-6.018, 6.018, 1.552], [2.006, 6.018, 1.552], [-2.006, 2.006, 1.552], [-2.006, 6.018, 1.552], [0.0, 10.03, 3.104], [-4.012, 6.018, 3.104], [-4.012, 10.03, 3.104], [0.0, 2.006, 3.104], [0.0, 6.018, 3.104], [-4.012, 4.012, 4.398], [-4.012, 8.024, 4.398], [0.0, 0.0, 4.398], [0.0, 4.012, 4.398], [0.0, 8.024, 4.398], [-6.016, 4.001, 5.695], [2.004, 4.016, 5.695], [2.004, 8.011, 5.696], [-2.007, 4.008, 5.695], [-2.005, 8.03, 5.695], [-2.019, 1.995, 7.24], [-6.016, 6.014, 7.232], [-1.994, 6.02, 7.239], [2.009, 6.011, 7.265], [-2.009, 10.028, 7.263], [-0.003, 1.968, 8.771], [-4.008, 6.044, 8.777], [-4.01, 2.006, 8.813], [-0.005, 6.005, 8.812], [-4.011, 10.024, 8.828], [-3.997, 4.052, 10.064], [-0.014, 3.956, 10.06], [0.003, 8.016, 10.102], [-3.986, 8.014, 10.115], [3.989, 8.022, 10.11], [-2.005, 3.999, 11.353], [-6.007, 4.042, 11.373], [-6.03, 7.978, 11.368], [1.982, 7.99, 11.437], [-1.975, 8.038, 11.448], [-1.455, 5.906, 12.974], [-2.559, 2.086, 12.967], [-6.011, 6.011, 13.039], [1.697, 5.861, 13.062], [-1.707, 10.172, 13.071], [-3.55, 7.895, 13.552], [3.559, 8.119, 13.556], [-3.977, 3.176, 15.266], [-0.021, 4.813, 15.264], [-4.009, 10.012, 15.301], [-1.219, 2.067, 15.424], [-2.786, 5.92, 15.422], [-1.37, 8.611, 15.446], [1.386, 7.404, 15.443], [-5.439, 7.334, 15.452], [-6.584, 4.675, 15.454], [-2.005, 3.994, 17.332], [2.001, 5.341, 17.362], [-1.996, 10.67, 17.36], [0.685, 9.336, 17.381], [3.394, 8.012, 17.372], [-0.673, 6.679, 17.379], [-3.382, 8.004, 17.375], [-4.657, 5.265, 17.41], [0.66, 2.725, 17.407], [-5.347, 7.33, 19.358], [-2.671, 5.998, 19.343], [-0.023, 4.69, 19.358], [-6.68, 4.668, 19.35], [-3.992, 3.298, 19.357], [-1.332, 1.995, 19.346], [-4.01, 10.018, 19.336], [-1.347, 8.675, 19.347], [1.361, 7.336, 19.342], [-4.665, 5.326, 21.321], [-2.016, 3.99, 21.329], [0.671, 2.661, 21.316], [-2.013, 10.677, 21.319], [0.672, 9.334, 21.322], [3.35, 8.011, 21.325], [-3.34, 8.005, 21.323], [-0.655, 6.694, 21.324], [2.0, 5.327, 21.318], [-4.029, 3.322, 23.308], [-1.333, 1.985, 23.297], [-6.677, 4.656, 23.293], [-1.346, 8.686, 23.308], [1.349, 7.349, 23.311], [-4.037, 10.001, 23.284], [-2.646, 6.018, 23.287], [-0.005, 4.655, 23.289], [-5.342, 7.331, 23.3]]}}, {"contact_face": "(110)", "contact_strains_percent": [3.6, -2.3], "area_angstrom2": 48.3, "formula": "Ag36Al12In15P26", "electron_barrier_eV": 1.27, "hole_barrier_eV": 0.96, "interface_energy_J_per_m2": 0.89, "k_mesh": [6, 4, 1], "largest_force_eV_per_angstrom": 0.022, "relaxation_settled": true, "thickest_mixed_layer_angstrom": 0.0, "contact_atoms": 36, "contact_atoms_over_3.6_angstrom_from_the_semiconductors": 22, "structure_from_the_learned_potential": {"lattice_angstrom": [[4.012, 4.012, 0.0], [-8.024, 4.012, 0.0], [2.133, -2.261, 38.633]], "species": ["Ag", "Ag", "Ag", "Ag", "Ag", "Ag", "Ag", "Ag", "Ag", "Ag", "Ag", "P", "P", "In", "In", "In", "P", "P", "P", "Al", "Al", "Al", "P", "P", "P", "In", "In", "In", "P", "P", "P", "Al", "Al", "Al", "P", "P", "P", "In", "In", "In", "P", "P", "P", "Al", "Al", "Al", "P", "P", "P", "In", "In", "In", "P", "P", "P", "Al", "Al", "Al", "P", "P", "P", "In", "In", "In", "Ag", "Ag", "Ag", "Ag", "Ag", "Ag", "Ag", "Ag", "Ag", "Ag", "Ag", "Ag", "Ag", "Ag", "Ag", "Ag", "Ag", "Ag", "Ag", "Ag", "Ag", "Ag", "Ag", "Ag", "Ag"], "cartesian_positions_angstrom": [[0.009, 6.022, -15.061], [-2.001, 4.018, -14.964], [-4.996, 7.014, -14.943], [0.997, 1.019, -14.947], [-2.438, 6.484, -13.636], [-1.552, 1.556, -13.634], [0.5, 3.477, -13.515], [-4.494, 4.567, -13.511], [-4.002, 2.024, -12.154], [-1.988, 4.02, -12.056], [-4.018, 8.008, -11.946], [1.683, 4.185, -11.374], [-5.697, 3.852, -11.379], [-6.019, 6.024, -9.932], [-2.053, 2.329, -9.812], [-1.961, 5.707, -9.811], [-4.02, 6.022, -8.327], [0.008, 2.014, -8.329], [-4.012, 2.013, -8.211], [-4.01, 8.03, -7.03], [0.04, 4.004, -6.982], [-4.045, 4.032, -6.979], [-6.041, 4.02, -5.685], [2.034, 4.005, -5.686], [-2.002, 4.012, -5.704], [-2.006, 6.018, -4.14], [-6.018, 6.018, -4.14], [-2.006, 2.006, -4.14], [0.0, 6.018, -2.588], [-4.012, 6.018, -2.588], [0.0, 2.006, -2.588], [-4.012, 4.012, -1.294], [0.0, 0.0, -1.294], [0.0, 4.012, -1.294], [-6.018, 4.012, 0.0], [2.006, 4.012, 0.0], [-2.006, 4.012, 0.0], [-2.006, 6.018, 1.552], [-6.018, 6.018, 1.552], [-2.006, 2.006, 1.552], [0.0, 6.018, 3.104], [-4.012, 6.018, 3.104], [0.0, 2.006, 3.104], [-4.012, 4.012, 4.398], [0.0, 0.0, 4.398], [0.0, 4.012, 4.398], [-6.015, 4.002, 5.696], [2.009, 4.002, 5.688], [-2.011, 4.012, 5.689], [-2.02, 2.003, 7.234], [-6.0, 6.009, 7.249], [-2.021, 6.009, 7.259], [-0.005, 2.017, 8.765], [-0.006, 5.972, 8.804], [-4.011, 6.018, 8.842], [-4.014, 3.959, 10.088], [-0.037, 0.058, 10.099], [0.033, 3.97, 10.128], [-6.033, 4.066, 11.359], [-2.001, 3.923, 11.395], [2.016, 3.988, 11.469], [-2.566, 6.069, 12.76], [-5.591, 5.912, 13.081], [-2.132, 1.987, 13.165], [-0.361, 4.245, 13.664], [0.182, 1.738, 14.934], [-4.832, 2.719, 14.963], [-2.916, 4.749, 15.11], [2.14, 3.802, 15.103], [-5.399, 5.259, 16.355], [-2.348, 2.271, 16.384], [-3.359, 7.285, 16.4], [-0.366, 4.271, 16.522], [0.141, 1.742, 17.866], [-4.881, 2.786, 17.858], [-2.884, 4.771, 17.911], [2.15, 3.755, 17.909], [-5.39, 5.267, 19.321], [-0.374, 4.263, 19.343], [-3.371, 7.267, 19.316], [-2.375, 2.256, 19.304], [2.138, 3.759, 20.749], [-4.88, 2.755, 20.752], [0.128, 1.751, 20.767], [-2.886, 4.761, 20.77], [-2.39, 2.269, 22.227], [-5.376, 5.247, 22.233], [-0.38, 4.265, 22.189], [-3.37, 7.262, 22.182]]}, "structure_relaxed_in_r2scan": {"lattice_angstrom": [[4.012, 4.012, 0.0], [-8.024, 4.012, 0.0], [2.112, -2.277, 38.622]], "species": ["Ag", "Ag", "Ag", "Ag", "Ag", "Ag", "Ag", "Ag", "Ag", "Ag", "Ag", "P", "P", "In", "In", "In", "P", "P", "P", "Al", "Al", "Al", "P", "P", "P", "In", "In", "In", "P", "P", "P", "Al", "Al", "Al", "P", "P", "P", "In", "In", "In", "P", "P", "P", "Al", "Al", "Al", "P", "P", "P", "In", "In", "In", "P", "P", "P", "Al", "Al", "Al", "P", "P", "P", "In", "In", "In", "Ag", "Ag", "Ag", "Ag", "Ag", "Ag", "Ag", "Ag", "Ag", "Ag", "Ag", "Ag", "Ag", "Ag", "Ag", "Ag", "Ag", "Ag", "Ag", "Ag", "Ag", "Ag", "Ag", "Ag", "Ag"], "cartesian_positions_angstrom": [[0.014, 6.032, -15.054], [-1.998, 4.022, -14.973], [-4.991, 7.024, -14.937], [1.01, 1.022, -14.949], [-2.437, 6.475, -13.647], [-1.547, 1.572, -13.644], [0.507, 3.482, -13.537], [-4.492, 4.558, -13.533], [-3.995, 2.019, -12.173], [-1.991, 4.022, -12.053], [-4.014, 8.015, -11.976], [1.698, 4.168, -11.376], [-5.713, 3.848, -11.375], [-6.022, 6.014, -9.912], [-2.036, 2.318, -9.816], [-1.977, 5.715, -9.811], [-4.022, 6.01, -8.316], [0.004, 2.011, -8.315], [-4.011, 2.006, -8.225], [-4.013, 8.022, -7.019], [0.035, 4.0, -6.974], [-4.047, 4.023, -6.973], [-6.043, 4.018, -5.686], [2.03, 4.005, -5.685], [-2.006, 4.012, -5.702], [-2.006, 6.018, -4.14], [-6.018, 6.018, -4.14], [-2.006, 2.006, -4.14], [0.0, 6.018, -2.588], [-4.012, 6.018, -2.588], [0.0, 2.006, -2.588], [-4.012, 4.012, -1.294], [0.0, 0.0, -1.294], [0.0, 4.012, -1.294], [-6.018, 4.012, 0.0], [2.006, 4.012, 0.0], [-2.006, 4.012, 0.0], [-2.006, 6.018, 1.552], [-6.018, 6.018, 1.552], [-2.006, 2.006, 1.552], [0.0, 6.018, 3.104], [-4.012, 6.018, 3.104], [0.0, 2.006, 3.104], [-4.012, 4.012, 4.398], [0.0, 0.0, 4.398], [0.0, 4.012, 4.398], [-6.014, 4.002, 5.7], [2.009, 4.004, 5.694], [-2.011, 4.012, 5.693], [-2.016, 2.003, 7.236], [-5.991, 6.009, 7.249], [-2.015, 6.009, 7.258], [0.003, 2.014, 8.762], [-0.002, 5.98, 8.805], [-4.003, 6.012, 8.841], [-4.013, 3.961, 10.095], [-0.022, 0.052, 10.086], [0.032, 3.972, 10.109], [-6.028, 4.073, 11.372], [-1.992, 3.922, 11.4], [2.024, 3.993, 11.435], [-2.552, 6.065, 12.759], [-5.612, 5.958, 13.066], [-2.115, 1.96, 13.143], [-0.373, 4.256, 13.699], [0.166, 1.751, 14.935], [-4.829, 2.721, 14.981], [-2.917, 4.767, 15.126], [2.129, 3.805, 15.137], [-5.407, 5.261, 16.361], [-2.347, 2.276, 16.396], [-3.368, 7.291, 16.407], [-0.376, 4.286, 16.534], [0.136, 1.748, 17.872], [-4.888, 2.793, 17.855], [-2.892, 4.779, 17.915], [2.15, 3.759, 17.929], [-5.393, 5.274, 19.316], [-0.37, 4.26, 19.338], [-3.374, 7.267, 19.315], [-2.379, 2.259, 19.304], [2.137, 3.765, 20.758], [-4.882, 2.753, 20.74], [0.124, 1.748, 20.763], [-2.889, 4.764, 20.769], [-2.401, 2.265, 22.223], [-5.38, 5.244, 22.231], [-0.388, 4.264, 22.177], [-3.372, 7.254, 22.179]]}}], "notes_on_the_results": {"notes": ["the search could add or remove atoms at the chemical potentials given, as if from a reservoir, and the interface energy includes what that gained; had the two crystals been their only source, with pure elements left over or the alloy's proportions shifted, the same cells would give 0.97 J/m², or less if those elements reacted in turn", "along (001) this ordered alloy is a stack of pure planes, and the search tried only three of each face's four endings, so which parent compound's layer meets the contact, and a surplus of up to a plane, may come from that limit or from only a slight preference"]}, "run_times": ["structure search with the learned potential PET-MAD, 4 runs (89 to 158 atoms): 351 to 886 s each on 16 vCPUs (AMD EPYC, Intel Xeon).", "r²SCAN relaxation in our DFT code, 4 runs (89 to 158 atoms): 103 to 476 s each on 16 vCPUs (AMD EPYC, Intel Xeon).", "r²SCAN single point in our DFT code (125 atoms): 624 s on 16 vCPUs (AMD EPYC).", "r²SCAN single point in our DFT code (158 atoms): 158 s on 60 vCPUs (Intel Xeon).", "r²SCAN single point in our DFT code, 2 runs (89 to 151 atoms): 160 to 358 s each on 16 vCPUs (Intel Xeon)."]}